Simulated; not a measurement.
{"formula": "ScAlTeO6", "space_group": "P-31c", "property": "Bader charges", "method": {"name": "r²SCAN, with Bader's analysis of the density", "program": "our DFT code", "known_error": "In our tests on over 100 crystals, our DFT code's and VASP's mean charges of an element differed by 0.01 e in the median, and by about 0.3 e at most, in perchlorates, where our DFT code's match a calculation with all the electrons."}, "notes": ["A Bader charge is not an oxidation state: in a salt it's usually smaller, and in an alloy it also counts how the atoms share the space.", "Our own script averages the atoms' charges, and gives any maximum of the density on a bond between two like atoms of a non-metal or metalloid to those atoms.", "The values leave out spin–orbit coupling.", "The remaining notes are on the crystal's structure and ground state.", "The gap in r²SCAN is typically 20 to 30% too narrow, by our tests."], "structure": {"cell": {"a": 4.957, "c": 9.149}, "sites": [["Sc", "2b", 0, 0, 0], ["Al", "2c", "1/3", "2/3", 0.25], ["Te", "2d", "2/3", "1/3", 0.25], ["O", "12i", 0.0026, 0.355, 0.1361]], "relaxed_in": "r²SCAN", "starting_structure": "a calculated one from the Alexandria database"}, "values": {"mean_charges_e": {"Sc": 2.22, "Al": 2.59, "Te": 3.47, "O": -1.38}, "mean_basin_volumes_Å3": {"Sc": 8.7, "Al": 3.1, "Te": 8.2, "O": 12.9}}, "ground_state": {"method": "r²SCAN", "program": "our DFT code", "energy_above_hull_meV_per_atom": 24, "magnetic_order": "none"}, "run_times": {"this_property": ["Our DFT code, r²SCAN single point with Bader charges (18 atoms, 256 k-points): 18 s on 4 vCPUs (AMD EPYC)."]}}